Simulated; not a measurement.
{"formula": "Tl2CaF4", "space_group": "I4/mmm", "property": "spin–orbit splittings at the band edges", "method": {"name": "r²SCAN with spin–orbit coupling", "program": "dft", "known_error": "In our tests on 11 semiconductors with no atom heavier than tellurium, r²SCAN's split-off energies were typically 5% under the measured ones (in Carrier and Wei, arXiv:cond-mat/0403409), while its gaps are usually too narrow, and its spin splittings have had only one test against measurement (Sakano et al., arXiv:1205.3005)."}, "notes": ["The bands, and so the gap, were made self-consistent with spin–orbit coupling, with no atom moved.", "The crystal has an inversion, which with time reversal keeps every level twofold, so no band's spins are split.", "Coordinates of k are in the reciprocal axes of the conventional cell.", "The remaining notes are on the crystal's structure and ground state.", "Without spin–orbit coupling, the gap in r²SCAN of a halide of Tl or Pb is typically about 10% too narrow.", "With spin–orbit coupling a gap in r²SCAN is usually too narrow, so it needn't be nearer the real one than the gap without."], "values": {"r²SCAN_gap_without_the_coupling_eV": 4.3, "r²SCAN_gap_with_the_coupling_eV": 4.09, "valence_top_at": "near k = (0.4, 0, 0.02)", "conduction_bottom_at": "near k = (0.53, 0, 0.01)", "valence_spin_splitting_meV": 0, "valence_spin_splitting_coefficient_α_eV_Å": 0, "conduction_spin_splitting_meV": 0, "conduction_spin_splitting_coefficient_α_eV_Å": 0}, "structure": {"cell": {"a": 4.421, "c": 13.791}, "sites": [["Tl", "4e", 0, 0, 0.3491], ["Ca", "2a", 0, 0, 0], ["F", "4c", 0, 0.5, 0], ["F", "4e", 0, 0, 0.1634]], "relaxed_in": "r²SCAN", "starting_structure": "a calculated one from the Open Quantum Materials Database"}, "ground_state": {"method": "r²SCAN", "program": "dft", "energy_above_hull_meV_per_atom": 61, "magnetic_order": "none"}, "notes_on_the_results": {"notes": ["Without the coupling, neither edge is a threefold level that lies clear of the other bands, so no split-off energy is given."]}, "run_times": {"this_property": ["r²SCAN+SOC single point with band energies (7 atoms, 75 k-points, with a search for the band edges over many further k-points): 11 s on 16 vCPUs (Intel Xeon)."]}}